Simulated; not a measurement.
{"material": "amorphous Mg₀.₅Nd₀.₅O₀.₉₁N₀.₂₃ on GaSb", "family": "amorphous insulators on silicon, germanium and other cubic channels", "design": {"channel": "GaSb", "host": "Mg", "guest": "Nd", "share": 0.5, "nitrogen": 0.2}, "what": "one cell of amorphous Mg₀.₅Nd₀.₅O₀.₉₁N₀.₂₃", "formula": "Mg26Nd26N12O47", "method": "Quenched from the melt with the learned potential PET-MAD, which also gave the vibrations, and relaxed with its cell in r²SCAN (our DFT code). The gap with vibrations is from one snapshot, so its difference from the gap at rest is noisy. A gap is at Γ. It passes over one filled level for every 20 anions, and up to as many empty ones that are spread over fewer than ten atoms. The optical permittivity is from r²SCAN in VASP.", "check_against_measurements": {"summary": "This method failed its check, against internal photoemission from one group on 12 channels and photoemission from seven groups on silicon. Between channels, a change in the insulator's conduction edge over the channel's valence edge was 0.68 eV off (root mean square), where 0.5 was allowed and predicting no change gives 0.70. A change of insulator was 0.69 eV off for electrons, against 0.64, and 0.87 for holes, against 0.92. Without silica, both were about twice as far off as predicting no change. Against internal photoemission, the conduction edges of insulators other than silica lay 0.5 eV too low on silicon, on average, and 0.5 eV too high on germanium. Barriers for holes were 0.7 eV too high on average, and Al₂O₃'s and HfO₂'s on silicon 0.9 to 2.3 eV too high. Nine of the alloy channels weren't compared, SiGe among them. The channel's gap, which the barrier for electrons subtracts, is unchecked, as are the density, the permittivity and the bonds.", "properties": {}}, "known_limit": "Where our DFT code holds a lanthanide's 4f shell in the core, it uses pslibrary's PAW files with an added f projector. That projector was set by agreement with VASP, so a repeat in VASP isn't wholly independent.", "caveats": ["The learned potential treated Nd as La. DFT has Nd with its 4f shell in the core, so the edges leave out any 4f levels.", "By our own rule, a cell is partly crystallised if its cations' strongest Bragg peak is over half a perfect crystal's. Glassy ones have 0.15 to 0.4 of it, and some lie between.", "The hybrid's gaps of these glasses can miss those of real films by about 2 eV either way. Silica's is 9.9 eV against a measured 8.9 (Afanas'ev and Stesmans, 2000)."], "quench_ps": 13.8, "partly_crystallised": false, "density_g_cm3": 5.223, "optical_permittivity_zz": 4.308, "gap_ev": {"r2scan": 2.257, "hse06": 2.967, "dielectric_dependent_pbe0": 3.551, "dielectric_dependent_pbe0_with_vibrations": 3.405}, "cations": {"Mg": {"anions_around": 4.192, "median_bond_angstrom": 2.032}, "Nd": {"anions_around": 6.0, "median_bond_angstrom": 2.424}}, "largest_force_left_ev_angstrom": 0.056, "structure_from_learned_potential": {"lattice_angstrom": [[12.074, 0.0, 0.0], [0.0, 12.074, 0.0], [0.0, 0.0, 12.074]], "sites_fractional": [["O", 0.6671, 0.0574, 0.1115], ["O", 0.1943, 0.2583, 0.9888], ["O", 0.6474, 0.9968, 0.6647], ["Mg", 0.3764, 0.3545, 0.2344], ["O", 0.8835, 0.7262, 0.295], ["Nd", 0.0071, 0.9443, 0.3897], ["Mg", 0.9103, 0.4326, 0.6728], ["O", 0.9842, 0.2431, 0.0976], ["Nd", 0.9457, 0.5579, 0.9204], ["Nd", 0.1948, 0.8937, 0.9242], ["Nd", 0.9794, 0.2311, 0.3199], ["O", 0.6828, 0.7387, 0.568], ["N", 0.8741, 0.5191, 0.1176], ["N", 0.9488, 0.2014, 0.7115], ["O", 0.8634, 0.707, 0.8188], ["Nd", 0.6673, 0.3427, 0.3635], ["Mg", 0.0398, 0.2676, 0.5696], ["Nd", 0.0971, 0.2918, 0.8164], ["O", 0.3323, 0.4629, 0.1061], ["Nd", 0.6084, 0.1852, 0.954], ["O", 0.5735, 0.5006, 0.1355], ["Mg", 0.655, 0.8895, 0.0844], ["Mg", 0.3316, 0.184, 0.0129], ["Mg", 0.1093, 0.1447, 0.0628], ["O", 0.1255, 0.8341, 0.2576], ["O", 0.8554, 0.9062, 0.5018], ["O", 0.0904, 0.0784, 0.2623], ["Nd", 0.3133, 0.5494, 0.8989], ["Mg", 0.717, 0.4879, 0.0578], ["Nd", 0.5312, 0.5891, 0.3029], ["N", 0.1512, 0.5796, 0.2463], ["O", 0.4782, 0.4538, 0.896], ["Mg", 0.4568, 0.7897, 0.1525], ["O", 0.2745, 0.5785, 0.7091], ["N", 0.6899, 0.2212, 0.5142], ["O", 0.448, 0.2307, 0.6023], ["Nd", 0.5403, 0.8406, 0.6578], ["N", 0.0812, 0.6645, 0.5306], ["Mg", 0.7353, 0.965, 0.8183], ["N", 0.6278, 0.7386, 0.1756], ["O", 0.4143, 0.974, 0.5826], ["Mg", 0.7146, 0.1003, 0.2652], ["N", 0.711, 0.5561, 0.3714], ["O", 0.3556, 0.8764, 0.8024], ["O", 0.3752, 0.7095, 0.2643], ["Nd", 0.7309, 0.8363, 0.362], ["Mg", 0.2348, 0.1467, 0.2675], ["Mg", 0.1608, 0.4462, 0.3641], ["Mg", 0.771, 0.6266, 0.2225], ["O", 0.4449, 0.2544, 0.1092], ["O", 0.183, 0.0656, 0.8251], ["O", 0.6026, 0.972, 0.3379], ["Nd", 0.0171, 0.7002, 0.1587], ["O", 0.8399, 0.9908, 0.2623], ["Mg", 0.9467, 0.8373, 0.8747], ["Mg", 0.1468, 0.5251, 0.6032], ["O", 0.574, 0.1861, 0.3071], ["O", 0.6827, 0.6019, 0.9477], ["Nd", 0.2184, 0.7157, 0.3849], ["Nd", 0.3556, 0.0906, 0.7361], ["O", 0.1276, 0.4793, 0.9346], ["O", 0.8461, 0.5569, 0.5944], ["Nd", 0.5457, 0.0899, 0.4834], ["Nd", 0.8814, 0.759, 0.6332], ["Mg", 0.2928, 0.9889, 0.4801], ["Mg", 0.5545, 0.6346, 0.0401], ["Nd", 0.9341, 0.5581, 0.4193], ["O", 0.6098, 0.8404, 0.8475], ["N", 0.2199, 0.3084, 0.2841], ["O", 0.798, 0.2481, 0.2471], ["O", 0.3473, 0.0968, 0.3741], ["Nd", 0.8667, 0.0414, 0.0665], ["O", 0.1919, 0.196, 0.6211], ["Mg", 0.8467, 0.33, 0.1108], ["Nd", 0.4756, 0.0668, 0.1988], ["O", 0.0693, 0.4076, 0.6733], ["O", 0.4891, 0.9197, 0.0662], ["Nd", 0.3037, 0.2751, 0.485], ["O", 0.0524, 0.7582, 0.9804], ["O", 0.709, 0.335, 0.0159], ["O", 0.2582, 0.4659, 0.496], ["Nd", 0.0613, 0.0283, 0.6795], ["Nd", 0.6646, 0.4636, 0.8097], ["O", 0.8807, 0.9313, 0.7467], ["N", 0.3914, 0.6973, 0.0126], ["Mg", 0.1485, 0.9627, 0.1704], ["N", 0.1573, 0.9152, 0.5259], ["Mg", 0.4605, 0.8394, 0.9239], ["O", 0.4622, 0.4149, 0.3648], ["O", 0.387, 0.7086, 0.5361], ["O", 0.0581, 0.9931, 0.0361], ["O", 0.7769, 0.1067, 0.8987], ["O", 0.5972, 0.4679, 0.6183], ["Mg", 0.4776, 0.4039, 0.0486], ["Mg", 0.8217, 0.2488, 0.8184], ["Nd", 0.136, 0.4018, 0.1141], ["Mg", 0.5969, 0.2957, 0.6313], ["O", 0.429, 0.1354, 0.8974], ["Mg", 0.7315, 0.7459, 0.9032], ["O", 0.9819, 0.1237, 0.4836], ["Nd", 0.8139, 0.0941, 0.5961], ["O", 0.6578, 0.2732, 0.7792], ["O", 0.7979, 0.878, 0.9801], ["Nd", 0.2212, 0.7752, 0.6507], ["Nd", 0.4129, 0.5337, 0.5819], ["Mg", 0.6968, 0.5769, 0.5385], ["O", 0.0915, 0.8491, 0.7753], ["N", 0.0161, 0.3839, 0.435], ["Mg", 0.3008, 0.6168, 0.1528], ["N", 0.8605, 0.417, 0.8298], ["O", 0.2673, 0.0708, 0.1215]]}, "structure_after_r2scan": {"lattice_angstrom": [[11.886, 0.001, -0.082], [0.001, 11.836, 0.187], [-0.082, 0.187, 11.986]], "sites_fractional": [["O", 0.6733, 0.06, 0.1148], ["O", 0.1939, 0.2549, 0.9921], ["O", 0.6501, 0.9952, 0.6456], ["Mg", 0.393, 0.3626, 0.2242], ["O", 0.8831, 0.74, 0.2983], ["Nd", 0.0016, 0.9348, 0.382], ["Mg", 0.9153, 0.4172, 0.6717], ["O", 0.9748, 0.2382, 0.082], ["Nd", 0.9414, 0.5599, 0.9278], ["Nd", 0.1926, 0.8824, 0.9192], ["Nd", 0.9702, 0.2208, 0.3134], ["O", 0.6392, 0.7314, 0.5494], ["N", 0.8683, 0.5297, 0.1149], ["N", 0.9444, 0.1988, 0.6976], ["O", 0.8602, 0.7052, 0.8217], ["Nd", 0.6713, 0.3481, 0.3628], ["Mg", 0.0535, 0.2613, 0.5638], ["Nd", 0.0661, 0.3, 0.8419], ["O", 0.3275, 0.4658, 0.0942], ["Nd", 0.6075, 0.1768, 0.9575], ["O", 0.5524, 0.4987, 0.1471], ["Mg", 0.6588, 0.8881, 0.0948], ["Mg", 0.3338, 0.1756, 0.0062], ["Mg", 0.1089, 0.14, 0.0715], ["O", 0.123, 0.831, 0.2611], ["O", 0.8604, 0.8845, 0.5069], ["O", 0.0956, 0.0826, 0.2487], ["Nd", 0.3046, 0.5535, 0.9037], ["Mg", 0.7023, 0.5005, 0.0751], ["Nd", 0.5322, 0.5974, 0.312], ["N", 0.1476, 0.5769, 0.2467], ["O", 0.4722, 0.4648, 0.8869], ["Mg", 0.4498, 0.7957, 0.1528], ["O", 0.2766, 0.5847, 0.7139], ["N", 0.6968, 0.2264, 0.5137], ["O", 0.4537, 0.2296, 0.6036], ["Nd", 0.5325, 0.8451, 0.6578], ["N", 0.0784, 0.6599, 0.5354], ["Mg", 0.7341, 0.9682, 0.8025], ["N", 0.62, 0.7334, 0.177], ["O", 0.4058, 0.9767, 0.5833], ["Mg", 0.7168, 0.1085, 0.2664], ["N", 0.7178, 0.5631, 0.3778], ["O", 0.3555, 0.8762, 0.7953], ["O", 0.3719, 0.7099, 0.2671], ["Nd", 0.7206, 0.8193, 0.3931], ["Mg", 0.2417, 0.1492, 0.2652], ["Mg", 0.1583, 0.4438, 0.3653], ["Mg", 0.7703, 0.6416, 0.2256], ["O", 0.4506, 0.248, 0.1009], ["O", 0.1824, 0.0604, 0.8178], ["O", 0.6118, 0.9713, 0.3437], ["Nd", 0.0153, 0.6988, 0.164], ["O", 0.8613, 0.0287, 0.2652], ["Mg", 0.9424, 0.8371, 0.8837], ["Mg", 0.1533, 0.5229, 0.6113], ["O", 0.5732, 0.1927, 0.3079], ["O", 0.6665, 0.604, 0.9504], ["Nd", 0.2178, 0.7155, 0.3905], ["Nd", 0.3527, 0.095, 0.728], ["O", 0.1193, 0.4793, 0.9336], ["O", 0.8528, 0.559, 0.6035], ["Nd", 0.5465, 0.0906, 0.484], ["Nd", 0.929, 0.753, 0.6424], ["Mg", 0.2698, 0.023, 0.4932], ["Mg", 0.536, 0.6361, 0.0414], ["Nd", 0.9335, 0.5573, 0.4249], ["O", 0.6101, 0.8487, 0.8433], ["N", 0.2329, 0.3136, 0.2805], ["O", 0.7944, 0.2666, 0.2399], ["O", 0.3564, 0.0984, 0.3726], ["Nd", 0.8706, 0.039, 0.0678], ["O", 0.2089, 0.165, 0.5788], ["Mg", 0.8406, 0.3362, 0.0935], ["Nd", 0.4779, 0.0678, 0.2042], ["O", 0.0826, 0.3934, 0.6764], ["O", 0.4949, 0.9273, 0.0672], ["Nd", 0.3264, 0.2866, 0.4682], ["O", 0.055, 0.7465, 0.9825], ["O", 0.6767, 0.3531, 0.0118], ["O", 0.2629, 0.4694, 0.4981], ["Nd", 0.0599, 0.0245, 0.6772], ["Nd", 0.6657, 0.4573, 0.8228], ["O", 0.8861, 0.9358, 0.7471], ["N", 0.3758, 0.7118, 0.0124], ["Mg", 0.1591, 0.957, 0.1708], ["N", 0.1506, 0.9094, 0.5227], ["Mg", 0.4613, 0.8543, 0.9233], ["O", 0.4688, 0.4143, 0.3692], ["O", 0.3796, 0.7126, 0.5327], ["O", 0.0637, 0.9843, 0.0335], ["O", 0.7752, 0.099, 0.8995], ["O", 0.5985, 0.4707, 0.6332], ["Mg", 0.4919, 0.3966, 0.0351], ["Mg", 0.8171, 0.2335, 0.8066], ["Nd", 0.1422, 0.4012, 0.1174], ["Mg", 0.6015, 0.2966, 0.6331], ["O", 0.4343, 0.1287, 0.8917], ["Mg", 0.728, 0.7471, 0.907], ["O", 0.984, 0.1124, 0.4757], ["Nd", 0.8208, 0.0907, 0.5802], ["O", 0.6548, 0.2688, 0.7845], ["O", 0.8047, 0.867, 0.9967], ["Nd", 0.2369, 0.7859, 0.6497], ["Nd", 0.4142, 0.5392, 0.5941], ["Mg", 0.6982, 0.5761, 0.5475], ["O", 0.0876, 0.833, 0.7688], ["N", 0.0108, 0.3777, 0.4294], ["Mg", 0.295, 0.6196, 0.1542], ["N", 0.8753, 0.398, 0.8409], ["O", 0.281, 0.0632, 0.1259]]}, "run_times": ["r²SCAN and HSE06 on the channel's crystal in our DFT code (8 atoms): 64 s on 16 vCPUs (AMD EPYC).", "melt, quench and vibrations of the glass with PET-MAD, 6 runs (111 atoms): 1,107 to 4,014 s each on 4 vCPUs (AMD EPYC, Intel Xeon).", "r²SCAN relaxation of the glass in our DFT code, 6 runs (111 atoms): 157 to 807 s each on 16 vCPUs (AMD EPYC, Intel Xeon).", "levels of the glass in our DFT code, once with HSE06 and twice with dielectric-dependent PBE0, 6 runs (111 atoms): 294 to 798 s each on 16 vCPUs (AMD EPYC, Intel Xeon).", "melt and quench of the insulator on the channel with PET-MAD, 10 runs (265 atoms): 499 to 1,721 s each on 16 vCPUs (AMD EPYC, Intel Xeon).", "r²SCAN relaxation of the stack in our DFT code, 10 runs (265 atoms): 516 to 1,469 s each on 16 vCPUs (AMD EPYC, Intel Xeon)."]}